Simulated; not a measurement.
{"formula": "Mg2GeO4", "space_group": "Imma", "property": "point defect", "of": {"defect": "Ge on Mg's site", "site": ["Mg", "4c", 0.25, 0.25, 0.25]}, "method": {"name": "DD-RSH-CAM supercell at one k-point, with the atoms held where r²SCAN left them after a search in PBEsol, and corrected for its size", "program": "VASP 6.6.1, with our DFT code for the band gap and the permittivities, and pydefect 0.10.1 for the correction"}, "notes": ["Charges from +2 to 0 were calculated, in a supercell of 84 atoms whose images lie 10.2 Å apart. There, at one mean-value k-point, away from Γ, VASP relaxed twelve defect structures with PBEsol, and then, with r²SCAN, the best at each charge that the defect held. A relaxation stops, often at its first step in the second functional, once it is predicted to gain under 4 meV more in the first or 8 meV in the second, and that gain is counted. One that runs out of steps may have up to 50 meV left. The size correction (after Kumagai and Oba) uses a static permittivity of 7.1 to 12.8 by axis. Of two sites it is on the one that is lowest at a charge of +2, by 0.51 eV in PBEsol. Its other charges were started only there, and on another site its levels may differ.", "VASP then ran DD-RSH-CAM on four of the defect's structures and on the perfect cell, with the atoms held. Those are the states that were stable in r²SCAN or might become so, and the hybrid hasn't tested any other charge. The valence-band top is the perfect cell's highest level, moved by r²SCAN's step from its k-point to the true top, and the gap of 6.9 eV is DD-RSH-CAM's by our DFT code. DD-RSH-CAM's share of exact exchange falls from 100% at short range to 32% at long range, which is the inverse of the crystal's electronic permittivity, and is half way between at 0.3 Å.", "Only the nearest neighbours are listed, so longer bonds may be left out.", "In our tests on nine oxides of Zn, Cd or main-group metals, DD-RSH-CAM's gap was always wider than the measured one, by 0.7 eV on average. So this gap may be too wide, and levels may lie nearer one edge or both than is given.", "The remaining notes are on the crystal's structure and ground state.", "The gap in r²SCAN is typically 20 to 30% too narrow, by our tests."], "caution": "Some of these results are doubtful; see the notes after them.", "structure": {"cell": {"a": 5.891, "b": 5.871, "c": 8.355}, "sites": [["Mg", "4c", 0.25, 0.25, 0.25], ["Mg", "4e", 0, 0.25, 0.6396], ["Ge", "4a", 0, 0, 0], ["O", "8h", 0, 0.0141, 0.2208], ["O", "8i", 0.2221, 0.25, 0.0007]], "relaxed_in": "r²SCAN", "starting_structure": "a guess, made by putting other elements into another crystal's structure, and relaxing or resizing it with learned potentials"}, "values": {"host_band_gap_eV": 6.91, "stable_charges": [2, 0], "further_charges_may_be_stable": true, "transition_levels": [{"charges": "+2/0", "above_valence_band_eV": 6.1, "below_conduction_band_eV": 0.81}]}, "ground_state": {"method": "r²SCAN", "program": "our DFT code", "energy_above_hull_meV_per_atom": 52, "magnetic_order": "none"}, "notes_on_the_results": {"notes": ["As the Fermi level rises through the gap, the defect's charge goes from +2 to 0. (+2/0) lies 6.10 eV above the valence-band top and 0.81 eV below the conduction-band bottom. It takes more than one electron at once (negative U), and there the charge +1 lies 0.17 eV higher. No negative state was found to be stable in the gap.", "Counting from the valence-band top, the study from r²SCAN's energies, in HSE06's gap of 4.9 eV, has (+2/+1) at 3.88 eV; (+1/0) not settled. That puts (+2/+1) 1.05 eV below HSE06's conduction-band bottom. That study's energy at a charge of +1 isn't plain r²SCAN's, whose self-interaction tends to spread a carrier. The trapped electron's energy is taken from its orbital, as calculated in the same structure without that carrier. Not all of that study's levels are settled.", "At a charge of +2, it has 6 O at 1.89 to 1.95 Å, where Mg had 6 O at 2.04 to 2.09 Å. At a charge of 0, it has 6 O at 2.19 to 2.23 Å, where Mg had 6 O at 2.04 to 2.09 Å.", "At a charge of +1, DD-RSH-CAM leaves a force of 1.0 eV/Å, net of any in the perfect cell, on an atom of a localised state that misses being stable by 0.17 eV, so that state might gain up to some tenths of an eV by relaxing. With self-interaction taken out, the study in r²SCAN traps an electron 1.05 eV from the conduction-band bottom, at a charge of +1. Methods can differ by half an eV or more on such a carrier, even on one structure.", "No run was made at a negative charge, since the search stops where PBEsol shows no level of the defect's own for more electrons, so such a state isn't ruled out.", "The remaining notes are on the crystal's structure and ground state.", "The crystal lies 52 meV per atom above another structure of this formula, a measured one (COD 9010486) in space group Fd-3m."], "on_the_method": {"known_error": "This sort of defect wasn't checked systematically, but donors' levels deeper than 0.1 eV were 0.4 eV from measured ones on average, and anion vacancies' 0.2 eV."}}, "run_times": {"this_property": ["Our DFT code, r²SCAN DFPT permittivity and Born charges with their ground state (14 atoms, 72 k-points, further k-points of its own for the field's response): 11 s on 16 vCPUs (AMD EPYC).", "Our DFT code, RPA@r²SCAN dielectric matrix at one q-point with its ground state (14 atoms, 4 k-points, 1,297 empty bands, 150 eV screening cutoff): 10 s on 16 vCPUs (AMD EPYC).", "Our DFT code, DD-RSH-CAM single point (14 atoms, 48 k-points): 15 s on 16 vCPUs (AMD EPYC).", "Our DFT code, DD-RSH-CAM's screened stand-in single point with band energies (14 atoms, 48 k-points, bands at 2 k-points): 31 s on 16 vCPUs (Intel Xeon).", "Our DFT code, r²SCAN single point (14 atoms, 72 k-points): 4 s on 4 vCPUs (AMD EPYC).", "Our DFT code, HSE06 single point with band energies (14 atoms, 48 k-points, bands at 2 k-points): 36 s on 16 vCPUs (AMD EPYC).", "Our DFT code, r²SCAN single point with band energies (14 atoms, 5×5×5 k-mesh, bands at 4 k-points): 5 s on 4 vCPUs (AMD EPYC).", "Our DFT code, r²SCAN DFPT Γ-point phonons, permittivity and Born charges with their ground state (14 atoms, 72 k-points, further k-points of its own for the field's response): 20 s on 16 vCPUs (AMD EPYC).", "pydefect, finite-size charge corrections, 18 runs: 2 to 3 s each on 4 vCPUs, summing to 39 s.", "Its runs, timed or not, include those on the perfect crystal, and the semilocal search for the defect's structures."]}}